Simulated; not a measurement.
{"formula": "KSe2I4", "space_group": "P1", "property": "Bader charges", "method": {"name": "r²SCAN+rVV10, with Bader's analysis of the density", "program": "our DFT code", "known_error": "In our tests on over 100 crystals, our DFT code's and VASP's mean charges of an element differed by 0.01 e in the median, and by about 0.3 e at most, in perchlorates, where our DFT code's match a calculation with all the electrons."}, "notes": ["Sites are numbered by element in the order of the structure's list, and are given only where an element's atoms differ by 0.05 e or more.", "A Bader charge is not an oxidation state: in a salt it's usually smaller, and in an alloy it also counts how the atoms share the space.", "Our own script averages the atoms' charges, and gives any maximum of the density on a bond between two like atoms of a non-metal or metalloid to those atoms.", "The values leave out spin–orbit coupling.", "The remaining notes are on the crystal's structure and ground state.", "The gap of a halide in r²SCAN+rVV10 is typically 25 to 35% too narrow, by our tests.", "With spin–orbit coupling a gap in r²SCAN+rVV10 is usually too narrow, so it needn't be nearer the real one than the gap without."], "caution": "The crystal's structure or ground state is in some doubt; see the notes after the results.", "structure": {"cell": {"a": 5.805, "b": 10.562, "c": 9.712, "alpha": 81.35, "beta": 79.73, "gamma": 74.9}, "sites": [["K", "1a", 0, 0, 0], ["K", "1a", 0.4026, 0.3907, 0.355], ["Se", "1a", 0.2188, 0.2435, 0.1039], ["Se", "1a", 0.5445, 0.2692, 0.9178], ["Se", "1a", 0.6729, 0.4575, 0.9214], ["Se", "1a", 0.906, 0.4343, 0.1065], ["I", "1a", 0.3262, 0.6402, 0.6529], ["I", "1a", 0.1271, 0.2053, 0.65], ["I", "1a", 0.3301, 0.7186, 0.1758], ["I", "1a", 0.495, 0.9855, 0.7324], ["I", "1a", 0.5575, 0.9031, 0.2674], ["I", "1a", 0.8107, 0.0829, 0.3462], ["I", "1a", 0.7858, 0.515, 0.496], ["I", "1a", 0.8862, 0.747, 0.8397]], "relaxed_in": "r²SCAN+rVV10", "starting_structure": "a calculated one from the Alexandria database"}, "values": {"mean_charges_e": {"K": 0.83, "Se": -0.04, "I": -0.19}, "charges_of_unlike_sites_e": {"Se1": -0.09, "Se2": -0.06, "Se3": 0.05, "Se4": -0.06, "I1": 0.05, "I2": -0.21, "I3": -0.38, "I4": -0.05, "I5": -0.01, "I6": -0.37, "I7": -0.34, "I8": -0.18}, "mean_basin_volumes_Å3": {"K": 22.3, "Se": 31.7, "I": 47.8}}, "ground_state": {"method": "r²SCAN+rVV10", "program": "our DFT code", "energy_above_hull_meV_per_atom": 52, "magnetic_order": "none"}, "notes_on_the_results": {"notes": ["The remaining notes are on the crystal's structure and ground state.", "The crystal's relaxation moved far from the starting structure."]}, "run_times": {"this_property": ["Our DFT code, r²SCAN+rVV10 single point with Bader charges (14 atoms, 72 k-points): 65 s on 16 vCPUs (Intel Xeon)."]}}